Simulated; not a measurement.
{"formula": "BaPr2CoS5", "space_group": "I4/mcm", "property": "a calculation that gave no result", "of": {"calculation": "a calculation of field gradients", "settings": {"element": "Co", "spin_orbit": false}}, "method": {"name": "a calculation of field gradients, for the crystal as relaxed in r²SCAN", "program": "our DFT code"}, "notes": ["The remaining notes are on the crystal's structure and ground state.", "Pr is calculated as trivalent, with its 4f electrons held in the core, so their moment and levels are left out. Its PAW file is pslibrary's, regenerated with an added f projector that was set by agreement with VASP.", "r²SCAN can choose the wrong magnetic order, or give one to a crystal that really has none."], "caution": "The crystal's structure or ground state is in some doubt; see the notes after the results.", "structure": {"cell": {"a": 7.923, "c": 13.589}, "sites": [["Ba", "4a", 0, 0, 0.25], ["Pr", "8h", 0.1631, 0.6631, 0], ["Co", "4b", 0, 0.5, 0.25], ["S", "4c", 0, 0, 0], ["S", "16l", 0.1464, 0.6464, 0.3637]], "relaxed_in": "r²SCAN", "starting_structure": "a measured one from the Crystallography Open Database"}, "ground_state": {"method": "r²SCAN", "program": "our DFT code", "energy_above_hull_meV_per_atom": 0, "magnetic_order_without_4f_moments": "antiferromagnetic"}, "notes_on_the_results": {"notes": ["The electrons settled in another state when they were calculated again.", "The remaining notes are on the crystal's structure and ground state.", "Without a U, the gap in r²SCAN of a compound with moments on an open d shell can be several times too narrow."]}, "run_times": {"this_calculation": ["Our DFT code, r²SCAN single point with electric field gradients, 3 runs (18 atoms, 5×5×5 k-mesh, spin-polarised): 29 to 33 s each on 16 vCPUs (AMD EPYC), summing to 91 s."]}}